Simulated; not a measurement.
{"formula": "Rb5CuAs2", "space_group": "P6_3/mmc", "property": "relaxed structure and formation energy", "method": {"name": "r²SCAN+rVV10", "program": "dft"}, "notes": ["A learned potential took the relaxation's first steps, and DFT finished it. No distortion of lower symmetry was looked for, except any that an order of spins or orbitals brings, so the crystal may be unstable against one.", "The hull is built from a list of measured and predicted phases of these elements, in the same method. Most of those were relaxed by a learned potential and then loosely by DFT, which in a few left the potential's cell as it was.", "In our tests the cohesive energies of 22 transition metals missed by 0.4 eV per atom on average, and a compound carries its elements' errors in proportion.", "A label such as Rb1 counts that element's sites, in the structure's order.", "The formation energy is relative to bcc Rb, fcc Cu and grey As."], "caution": "Some of these results are doubtful; see the notes after them.", "structure": {"cell": {"a": 5.942, "c": 19.137}, "sites": [["Rb", "2c", "1/3", "2/3", 0.25], ["Rb", "4e", 0, 0, 0.1494], ["Rb", "4f", "1/3", "2/3", 0.05], ["Cu", "2d", "1/3", "2/3", 0.75], ["As", "4f", "1/3", "2/3", 0.6294]], "relaxed_in": "r²SCAN+rVV10", "before_relaxation": {"source": "a calculated one, made by putting other elements into a structure from the Materials Project or the Crystallography Open Database and relaxing it with the learned potential PET-OMat", "space_group": "P6_3/mmc", "cell": {"a": 6.059, "c": 19.57}, "sites": [["Rb", "2c", "1/3", "2/3", 0.25], ["Rb", "4e", 0, 0, 0.1473], ["Rb", "4f", "1/3", "2/3", 0.0485], ["Cu", "2d", "1/3", "2/3", 0.75], ["As", "4f", "1/3", "2/3", 0.6298]]}}, "values": {"formation_energy_eV_per_atom": -0.422, "energy_above_hull_meV_per_atom": 7, "cohesive_energy_eV_per_atom": 2.22, "band_gap_eV": 0.3, "gap_is_direct": false, "least_direct_gap_eV": 0.49, "density_g_per_cm3": 3.64, "volume_Å3_per_atom": 36.57, "magnetic_order": "none", "dimensions_of_bonding": 3, "is_polar": false, "nearest_neighbours_Å": {"Cu–As": 2.31, "Rb–As": 3.43, "Rb–Cu": 3.43}, "neighbours": {"Rb1": "3 Cu at 3.43 Å and 8 Rb (2 at 3.83 and 6 at 3.93 Å)", "Rb2": "3 As at 3.45 Å, 7 Rb (1 at 3.85, 3 at 3.92 and 3 at 3.93 Å) and 3 Cu at 3.93 Å", "Rb3": "4 As (1 at 3.43 and 3 at 3.75 Å) and 7 Rb (1 at 3.83, 3 at 3.92 and 3 at 3.93 Å) [RbAs₄ tetrahedron, angles 105 to 114°]", "Cu": "2 As at 2.31 Å (180° apart) and 3 Rb at 3.43 Å", "As": "1 Cu at 2.31 Å and 7 Rb (1 at 3.43, 3 at 3.45 and 3 at 3.75 Å) [AsCuRb₇ cube]"}, "lowest_mixture_of_other_formulas": [{"formula": "Rb2CuAs", "space_group": "Cmcm", "share_of_atoms": 0.5, "formation_energy_eV_per_atom": -0.414, "structure_is_by_analogy": true}, {"formula": "Rb3As", "space_group": "P6_3cm", "share_of_atoms": 0.5, "formation_energy_eV_per_atom": -0.42, "structure_is_by_analogy": true}], "energy_above_that_mixture_meV_per_atom": -5}, "notes_on_the_results": {"notes": ["With a gap as narrow as this crystal's, r²SCAN+rVV10 can put the wrong valley lowest, as it does in Ge.", "The crystal lies 7 meV per atom above another structure of this formula, one from Alexandria in space group R-3m. That structure has a formation energy of −0.429 eV per atom and 33.6 Å³ per atom, and is listed with 8 atoms in its primitive cell. On its own mesh of k-points, that structure's gap is 1.0 eV in r²SCAN+rVV10.", "The relaxed crystal is itself among the listed phases, one built by analogy with a form of K₅CuAs₂.", "No moments survive from a start with parallel spins.", "The band gap is indirect, from M to Γ. The least direct gap lies at Γ.", "In r²SCAN+rVV10, a gap as narrow as this crystal's is often half the real one, or less."], "on_the_method": {"known_error": "On compounds with a large volume per atom in our tests, it missed measured formation enthalpies by 0.06 eV per atom and volumes by 1.7% on average. Its competing phases and elements may have used any of our builds. Put on one zero, their energies agreed within 0.13 meV per atom in nine of ten, but about one magnetic run in fifty ended in another state."}}, "run_times": {"relaxation_and_ground_state": ["The learned potential PET-MAD, first guess at the structure, which DFT may not use (16 atoms): 14 s on 4 vCPUs (AMD EPYC).", "r²SCAN+rVV10 single point, 4 runs (16 atoms): from 12 s (50 k-points, light settings) to 22 s (32 k-points, spin-polarised) on 4 vCPUs (Intel Xeon), summing to 73 s.", "r²SCAN+rVV10 relaxation, 2 runs (16 atoms): 8 s (50 k-points, 6 steps) and 12 s (98 k-points, 2 steps) on 16 vCPUs.", "r²SCAN+rVV10 single point with band energies, 3 runs (16 atoms, 54 k-points): from 8 s (bands at 18 k-points) to 22 s (bands at 45 k-points) on 16 vCPUs (Intel Xeon), summing to 41 s.", "Together these used 22 vCPU-minutes."]}}